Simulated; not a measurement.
{"formula": "Ta4Cr2Al3C3", "space_group": "C2/c", "property": "relaxed structure and formation energy", "method": {"name": "r²SCAN", "program": "dft", "known_error": "On magnetic metals in our tests, it missed measured formation enthalpies by 0.08 eV per atom and volumes by 2% on average. Its competing phases and elements may have used any of our builds. Put on one zero, their energies agreed within 0.13 meV per atom in nine of ten, but about one magnetic run in fifty ended in another state."}, "notes": ["A learned potential took the relaxation's first steps, and DFT finished it. No distortion of lower symmetry was looked for, except any that an order of spins or orbitals brings, so the crystal may be unstable against one.", "The values with spin–orbit coupling rest on a further run, with no atom moved and the spins started along c. All the others leave it out.", "The hull is built from a list of measured and predicted phases of these elements, in the same method. Most of those were relaxed by a learned potential and then loosely by DFT, which in a few left the potential's cell as it was.", "In our tests the cohesive energies of 22 transition metals missed by 0.4 eV per atom on average, and a compound carries its elements' errors in proportion.", "The states at the Fermi level are averaged over about 0.1 eV.", "A label such as Ta1 counts that element's sites, in the structure's order.", "The formation energy is relative to bcc Ta, antiferromagnetic bcc Cr, fcc Al and graphite.", "Our list of phases has no other structure of this formula, so none was compared.", "r²SCAN puts the magnetic metals Cr, Fe and Co too low in energy beside many of their compounds, so one that has been made can seem unstable, most of all where that element is among its competing phases. In our tests, the formation energies of CoSb, Co₂P, Zr₂Co, HfCo₂, FeGe, FeSi and Cr₃Si lay about 0.1 to 0.2 eV per atom above measured ones, but those of Pt's alloys with Cr or Fe (CrPt₃, FePt, FePt₃ and Fe₃Pt) lay about as far below.", "r²SCAN can give a metal moments that are too large, or that the real one lacks, and can choose the wrong order."], "values": {"formation_energy_eV_per_atom": -0.408, "energy_above_hull_meV_per_atom": 111, "cohesive_energy_eV_per_atom": 6.44, "band_gap_eV": 0.0, "states_at_fermi_level_per_eV_per_atom": 0.31, "unenhanced_sommerfeld_coefficient_mJ_per_K2_per_mol_of_atoms": 0.74, "density_g_per_cm3": 9.68, "volume_Å3_per_atom": 13.5, "magnetic_order": "antiferromagnetic", "kind_of_order_is_decided_in_this_method": true, "net_moment_μB_per_formula_unit": 0.0, "formation_energy_with_spin_orbit_eV_per_atom": -0.408, "band_gap_with_spin_orbit_eV": 0.0, "states_at_fermi_level_with_spin_orbit_per_eV_per_atom": 0.32, "dimensions_of_bonding": 3, "is_polar": false, "nearest_neighbours_Å": {"Cr–C": 2.08, "Ta–C": 2.12, "Cr–Al": 2.73}, "neighbours": {"Ta1 and Ta2": "3 C at 2.12 to 2.17 Å, 3 Al at 2.81 to 2.83 Å, 4 Cr at 2.97 to 3.06 Å and 5 Ta at 3.01 to 3.05 Å", "Cr": "3 C (1 at 2.08, 1 at 2.10 and 1 at 2.13 Å), 3 Al (1 at 2.73 and 2 at 2.75 Å), 1 Cr at 2.91 Å and 8 Ta at 2.97 to 3.06 Å", "Al1 and Al2": "2 Cr at 2.73 to 2.75 Å, 6 Al at 2.82 to 3.15 Å and 4 Ta at 2.81 to 2.83 Å [anticuboctahedron]", "C1": "4 Ta (2 at 2.12 and 2 at 2.13 Å) and 2 Cr at 2.13 Å [CTa₄Cr₂ octahedron]", "C2": "2 Cr at 2.08 and 2.10 Å and 4 Ta (2 at 2.13, 1 at 2.16 and 1 at 2.17 Å) [CCr₂Ta₄ octahedron]"}, "lowest_mixture_of_other_formulas": [{"formula": "Ta3AlC2", "space_group": "P6_3/mmc", "share_of_atoms": 0.333, "formation_energy_eV_per_atom": -0.653, "structure_is_from": "the Materials Project"}, {"formula": "CrAl", "space_group": "Pm-3m", "share_of_atoms": 0.306, "formation_energy_eV_per_atom": -0.232, "structure_is_by_analogy": true}, {"formula": "Ta6C5", "space_group": "P3_112", "share_of_atoms": 0.306, "formation_energy_eV_per_atom": -0.718, "structure_is_by_analogy": true}, {"formula": "CrAl3", "space_group": "I4/mmm", "share_of_atoms": 0.056, "formation_energy_eV_per_atom": -0.201, "structure_is_from": "the Materials Project"}], "energy_above_that_mixture_meV_per_atom": 111}, "structure": {"cell": {"a": 9.114, "b": 5.254, "c": 13.876, "beta": 102.69}, "sites": [["Ta", "8f", 0.1132, 0.085, 0.0902], ["Ta", "8f", 0.2216, 0.0808, 0.4098], ["Cr", "8f", 0.0522, 0.4205, 0.9128], ["Al", "4e", 0, 0.8927, 0.25], ["Al", "8f", 0.155, 0.4264, 0.2501], ["C", "4c", 0.25, 0.25, 0], ["C", "8f", 0.0822, 0.254, 0.4997]], "relaxed_in": "r²SCAN", "before_relaxation": {"source": "a calculated one from the Open Quantum Materials Database", "space_group": "C2/c", "cell": {"a": 9.141, "b": 5.271, "c": 13.679, "beta": 102.91}, "sites": [["Ta", "8f", 0.1143, 0.0851, 0.0917], ["Ta", "8f", 0.22, 0.0823, 0.4083], ["Cr", "8f", 0.054, 0.4186, 0.9183], ["Al", "4e", 0, 0.8825, 0.25], ["Al", "8f", 0.1498, 0.4339, 0.25], ["C", "4c", 0.25, 0.25, 0], ["C", "8f", 0.0813, 0.2558, 0.5]]}}, "notes_on_the_results": {"notes": ["Through its 3 C, each Ta shares edges with 2 Ta and 1 Cr, and corners with 5 Ta (Ta–C–Ta 90 to 180°) and 4 Cr. Through its 3 C, Cr shares edges with 2 Ta and 1 Cr, and corners with 8 Ta and 1 Cr (Cr–C–Cr 180°). That count leaves out Al."]}, "run_times": {"relaxation_and_ground_state": ["The learned potential PET-OMat, first guess at the structure, which DFT may not use (24 atoms): 11 s on 4 vCPUs (AMD EPYC).", "r²SCAN single point, 21 runs: from 22 s (24 atoms, 36 k-points, spin-polarised) to 2.6 min (24 atoms, 160 k-points, spin-polarised, light settings) on 16 vCPUs, summing to 21 min.", "r²SCAN relaxation, 4 runs: from 67 s (24 atoms, 120 k-points, 6 steps) to 3.9 min (48 atoms, 60 k-points, spin-polarised, 7 steps) on 16 vCPUs (Intel Xeon), summing to 7.9 min.", "r²SCAN single point with band energies (48 atoms, 144 k-points, bands at 126 k-points, spin-polarised): 6.1 min on 16 vCPUs (Intel Xeon).", "r²SCAN single point with density of states (48 atoms, 36 k-points, 288-point k-mesh for the density of states, spin-polarised): 1.9 min on 16 vCPUs (Intel Xeon).", "r²SCAN+SOC single point with density of states (48 atoms, 36 k-points, 288-point k-mesh for the density of states): 8.2 min on 16 vCPUs (Intel Xeon).", "Together these used 12 vCPU-hours."]}}